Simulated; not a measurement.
{"formula": "ZrAsO4", "space_group": "Cm", "property": "infrared spectrum", "method": {"name": "r²SCAN, from the harmonic vibrations at Γ and the Born charges", "program": "dft", "known_error": "In our tests of r²SCAN on 200 measured infrared and Raman lines of 41 crystals, half of the frequencies were within 1.6% and nine in ten within 7%, soft ones worst, but no intensity was compared with a measurement."}, "notes": ["By symmetry, the optical modes are 20A′ + 13A″, seen in both Raman and infrared spectra.", "Only a few kinds of bond are examined in naming a mode's motion, so it may also stretch others.", "The lines are at their harmonic, transverse frequencies. Stability away from Γ wasn't calculated. Intensities are areas, averaged over directions and for a mole of the formula as it's written. A relative one has the largest as 100. Brackets give the direction of the field that is absorbed. Only the main shares of the kinetic energy are given.", "The remaining notes are on the crystal's structure and ground state.", "The gap in r²SCAN is typically 20 to 30% too narrow, by our tests."], "values": {"infrared_active_lines": 33, "strongest_line_cm-1": 712, "its_intensity_km_per_mol": 1505, "total_intensity_km_per_mol": 6669, "highest_polar_longitudinal_frequency_cm-1": 990, "lines": [{"frequency_cm-1": 53, "symmetry": "A″ (∥ b)", "relative_intensity": 0, "raman_active": true, "kinetic_energy": "O 95%"}, {"frequency_cm-1": 111, "symmetry": "A″ (∥ b)", "relative_intensity": 0, "raman_active": true, "kinetic_energy": "O 51%, As 42%"}, {"frequency_cm-1": 140, "symmetry": "A′ (⊥ b)", "relative_intensity": 2, "raman_active": true, "kinetic_energy": "O 46%, As 44%"}, {"frequency_cm-1": 150, "symmetry": "A′ (⊥ b)", "relative_intensity": 3, "raman_active": true, "kinetic_energy": "Zr 49%, As 28%, O 23%"}, {"frequency_cm-1": 151, "symmetry": "A″ (∥ b)", "relative_intensity": 0, "raman_active": true, "kinetic_energy": "O 66%, As 25%"}, {"frequency_cm-1": 158, "symmetry": "A′ (⊥ b)", "relative_intensity": 2, "raman_active": true, "kinetic_energy": "O 59%, Zr 34%"}, {"frequency_cm-1": 183, "symmetry": "A″ (∥ b)", "relative_intensity": 3, "raman_active": true, "kinetic_energy": "O 90%"}, {"frequency_cm-1": 206, "symmetry": "A″ (∥ b)", "relative_intensity": 26, "raman_active": true, "kinetic_energy": "O 57%, Zr 39%"}, {"frequency_cm-1": 208, "symmetry": "A′ (⊥ b)", "relative_intensity": 3, "raman_active": true, "kinetic_energy": "O 76%, Zr 17%"}, {"frequency_cm-1": 222, "symmetry": "A′ (⊥ b)", "relative_intensity": 0, "raman_active": true, "kinetic_energy": "O 66%, As 22%"}, {"frequency_cm-1": 247, "symmetry": "A′ (⊥ b)", "relative_intensity": 19, "raman_active": true, "kinetic_energy": "Zr 48%, As 26%, O 26%"}, {"frequency_cm-1": 248, "symmetry": "A″ (∥ b)", "relative_intensity": 0, "raman_active": true, "kinetic_energy": "Zr 44%, O 32%, As 24%"}, {"frequency_cm-1": 276, "symmetry": "A′ (⊥ b)", "relative_intensity": 12, "raman_active": true, "kinetic_energy": "O 64%, As 19%, Zr 17%"}, {"frequency_cm-1": 278, "symmetry": "A″ (∥ b)", "relative_intensity": 1, "raman_active": true, "kinetic_energy": "O 59%, Zr 32%"}, {"frequency_cm-1": 302, "symmetry": "A′ (⊥ b)", "relative_intensity": 3, "raman_active": true, "kinetic_energy": "Zr 48%, As 38%"}, {"frequency_cm-1": 307, "symmetry": "A″ (∥ b)", "relative_intensity": 1, "raman_active": true, "kinetic_energy": "O 86%"}, {"frequency_cm-1": 326, "symmetry": "A′ (⊥ b)", "relative_intensity": 23, "raman_active": true, "kinetic_energy": "O 77%"}, {"frequency_cm-1": 342, "symmetry": "A″ (∥ b)", "relative_intensity": 4, "raman_active": true, "kinetic_energy": "O 79%, As 15%"}, {"frequency_cm-1": 364, "symmetry": "A′ (⊥ b)", "relative_intensity": 4, "raman_active": true, "kinetic_energy": "O 52%, Zr 43%"}, {"frequency_cm-1": 373, "symmetry": "A″ (∥ b)", "relative_intensity": 7, "raman_active": true, "kinetic_energy": "O 89%"}, {"frequency_cm-1": 399, "symmetry": "A′ (⊥ b)", "relative_intensity": 0, "raman_active": true, "kinetic_energy": "O 73%, As 20%", "motion": "bends AsO₃ groups"}, {"frequency_cm-1": 428, "symmetry": "A′ (⊥ b)", "relative_intensity": 13, "raman_active": true, "kinetic_energy": "O 64%, As 25%", "motion": "bends AsO₄ groups"}, {"frequency_cm-1": 451, "symmetry": "A″ (∥ b)", "relative_intensity": 5, "raman_active": true, "kinetic_energy": "O 92%", "motion": "turns AsO₃ groups"}, {"frequency_cm-1": 462, "symmetry": "A′ (⊥ b)", "relative_intensity": 15, "raman_active": true, "kinetic_energy": "O 69%, As 26%", "motion": "bends AsO₄ groups"}, {"frequency_cm-1": 540, "symmetry": "A′ (⊥ b)", "relative_intensity": 48, "raman_active": true, "kinetic_energy": "O 87%", "motion": "bends AsO₃ groups"}, {"frequency_cm-1": 590, "symmetry": "A″ (∥ b)", "relative_intensity": 46, "raman_active": true, "kinetic_energy": "O 90%", "motion": "stretches As–O antisymmetrically"}, {"frequency_cm-1": 701, "symmetry": "A′ (⊥ b)", "relative_intensity": 26, "raman_active": true, "kinetic_energy": "O 94%", "motion": "stretches As–O antisymmetrically"}, {"frequency_cm-1": 712, "symmetry": "A′ (⊥ b)", "relative_intensity": 100, "raman_active": true, "kinetic_energy": "O 93%", "motion": "stretches Zr–O"}, {"frequency_cm-1": 778, "symmetry": "A″ (∥ b)", "relative_intensity": 24, "raman_active": true, "kinetic_energy": "O 87%", "motion": "stretches As–O antisymmetrically"}, {"frequency_cm-1": 847, "symmetry": "A′ (⊥ b)", "relative_intensity": 18, "raman_active": true, "kinetic_energy": "O 85%, As 15%", "motion": "stretches As–O antisymmetrically"}, {"frequency_cm-1": 873, "symmetry": "A′ (⊥ b)", "relative_intensity": 14, "raman_active": true, "kinetic_energy": "O 87%", "motion": "stretches As–O"}, {"frequency_cm-1": 912, "symmetry": "A′ (⊥ b)", "relative_intensity": 9, "raman_active": true, "kinetic_energy": "O 95%", "motion": "stretches As–O"}, {"frequency_cm-1": 926, "symmetry": "A′ (⊥ b)", "relative_intensity": 10, "raman_active": true, "kinetic_energy": "O 94%", "motion": "stretches As–O"}]}, "structure": {"cell": {"a": 8.721, "b": 6.669, "c": 6.525, "beta": 109.68}, "sites": [["Zr", "2a", 0, 0, 0], ["Zr", "2a", 0.4659, 0, 0.1937], ["As", "2a", 0.5447, 0, 0.7677], ["As", "2a", 0.9133, 0, 0.4271], ["O", "2a", 0.0278, 0, 0.689], ["O", "2a", 0.238, 0, 0.1572], ["O", "2a", 0.7157, 0, 0.3925], ["O", "2a", 0.7508, 0, 0.8863], ["O", "4b", 0.4712, 0.3129, 0.2909], ["O", "4b", 0.4924, 0.1815, 0.9395]], "relaxed_in": "r²SCAN", "starting_structure": "a calculated one from the Open Quantum Materials Database"}, "ground_state": {"method": "r²SCAN", "program": "dft", "energy_above_hull_meV_per_atom": 45, "magnetic_order": "none"}, "notes_on_the_results": {"notes": ["The Born charges, as means over directions and each element's atoms, are 5.54 for Zr, 3.42 for As and −2.24 for O. A line's dipole needn't follow from the mean Born charges, since their principal values run from 4.15 to 7.01 for Zr, from 2.15 to 4.74 for As and from −6.02 to −0.84 for O."]}, "run_times": {"this_property": ["r²SCAN DFPT Γ-point phonons, permittivity and Born charges with their ground state (12 atoms, 48 k-points, further k-points of its own for the field's response): 27 s on 16 vCPUs (AMD EPYC)."]}}